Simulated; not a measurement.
{"formula": "Sr2ZnN2", "space_group": "I4/mmm", "property": "surface energy and band edges", "of": {"face": "(1 0 1)", "termination": "Sr, with N at 0.73 Å beneath it as cut"}, "method": {"name": "r²SCAN on a slab, with HSE06 for the band edges that are marked so", "program": "dft", "known_error": "In our tests on ten faces, ionisation energies were on average 0.4 eV off in HSE06 and 0.8 in r²SCAN, and up to 1.1 and 1.7 too low (MgO), and seven faces' affinities 0.3 and 0.4 eV off on average, and up to 0.9 and 1.2; the surface energy is untested."}, "notes": ["The band edges are the crystal's own, and leave out the face's states in the gap.", "The cut breaks 15.6 Sr–N (2.73 Å) bonds per nm², for the two new faces together.", "The slab is bare and stoichiometric. A learned potential (PET-OMat) chose its cut and starting positions, from which r²SCAN relaxed it, with its middle held. A reconstruction may have been missed.", "The remaining notes are on the crystal's structure and ground state.", "The gap in r²SCAN is typically 20 to 30% too narrow, by our tests."], "caution": "Some of these results are doubtful; see the notes after them.", "structure": {"cell": {"a": 3.853, "c": 12.773}, "sites": [["Sr", "4e", 0, 0, 0.3415], ["Zn", "2a", 0, 0, 0], ["N", "4e", 0, 0, 0.1425]], "relaxed_in": "r²SCAN", "starting_structure": "a measured one from the Crystallography Open Database", "slab": {"atoms": 30, "thickness_A": 22.1, "surface_cell": {"a": 3.85, "b": 6.94, "gamma": 106.1}}}, "values": {"surface_energy_J_per_m2": 1.01, "ionisation_energy_eV": 1.87, "electron_affinity_eV": 0.73, "ionisation_energy_hse06_eV": 2.17, "electron_affinity_hse06_eV": 0.5, "gap_at_face_eV": 0.57, "filled_surface_states_above_valence_top_eV": 0.16, "empty_surface_states_below_conduction_bottom_eV": 0.41, "tensile_surface_stress_averaged_over_directions_N_per_m": 0.0, "outer_atoms_move_out_from_slab_middle_A": {"Sr": -0.16}}, "ground_state": {"method": "r²SCAN", "program": "dft", "energy_above_hull_meV_per_atom": 0, "magnetic_order": "none"}, "notes_on_the_results": {"notes": ["The lowest of the face's empty states lies only 1.14 eV under the vacuum level, and so may reach well outside the face."]}, "run_times": {"this_property": ["The learned potential PET-OMat, first guess at the structure, which DFT may not use (5 atoms): 8 s on 4 vCPUs (Intel Xeon).", "The learned potential PET-OMat, screening and relaxations of candidate slabs, 3 runs (at most 128 atoms): from 23 s (1 face) to 3.5 min (13 faces) on 16 vCPUs (AMD EPYC), summing to 4.4 min.", "r²SCAN relaxation in a fixed cell, 4 runs (cell with vacuum): from 12 s (30 atoms, 9 k-points, 4 steps) to 20 s (30 atoms, 36 k-points, 6 steps) on 16 vCPUs (AMD EPYC), summing to 59 s.", "r²SCAN relaxation in a fixed cell, 2 runs (cell with vacuum): 13 s (10 atoms, 25 k-points, 4 steps) and 16 s (15 atoms, 36 k-points, 2 steps) on 4 vCPUs (AMD EPYC).", "r²SCAN single point, 9 runs: from 7 s (5 atoms, 144 k-points) to 30 s (30 atoms, 16 k-points, cell with vacuum) on 4 vCPUs (AMD EPYC), summing to 2.3 min.", "r²SCAN single point, 3 runs (cell with vacuum): from 14 s (20 atoms, 64 k-points) to 26 s (30 atoms, 64 k-points) on 16 vCPUs (AMD EPYC), summing to 56 s.", "r²SCAN single point with band energies, 3 runs (cell with vacuum): from 11 s (15 atoms, 64 k-points, bands at 23 k-points) to 33 s (30 atoms, 64 k-points, bands at 32 k-points) on 16 vCPUs (AMD EPYC), summing to 77 s.", "r²SCAN single point with band energies, 2 runs (5 atoms, bands at 1 k-point): 4 s (64 k-points) and 5 s (147 k-points) on 4 vCPUs (AMD EPYC).", "HSE06 single point with band energies (5 atoms, 147 k-points, bands at 3 k-points): 9 s on 16 vCPUs (AMD EPYC).", "HSE06 single point, 3 runs (cell with vacuum): from 25 s (10 atoms, 25 k-points) to 5.7 min (20 atoms, 15 k-points) on 16 vCPUs (AMD EPYC), summing to 9.8 min.", "Together these used 4.9 vCPU-hours.", "These runs were for 3 cuts of its faces together."]}}